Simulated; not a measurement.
{"formula": "V8Mn", "space_group": "I4/mmm", "property": "surface energy and work function", "of": {"face": "(3 1 0)", "terminations": ["half a plane of V, with 3 V at 0.90 Å and V2Mn at 1.85 Å beneath it as cut", "half a plane of V, with V2Mn at 0.92 Å, 3 V at 1.87 Å and 3 V at 2.79 Å beneath it as cut"]}, "method": {"name": "r²SCAN on a slab", "program": "dft"}, "notes": ["The cut leaves half of one plane on each side, and a face that ends in a whole plane can have very different values.", "The cut breaks 61.7 V–V (2.56 to 3.00 Å) and 10.9 V–Mn (2.52 to 2.97 Å) bonds per nm², for the two new faces together.", "The slab's two sides differ, so its energy and stress are their means, and any pair of numbers is in the order of the terminations.", "The slab is bare and stoichiometric. A learned potential (PET-OMat) chose its cut and starting positions, from which r²SCAN relaxed it, with its middle held.", "The remaining notes are on the crystal's structure and ground state.", "r²SCAN can give a metal moments that are too large, or that the real one lacks, and can choose the wrong order."], "caution": "Some of these results are doubtful; see the notes after them.", "structure": {"cell": {"a": 8.902, "c": 2.936}, "sites": [["V", "8h", 0.3372, 0.3372, 0], ["V", "8i", 0.3337, 0, 0], ["Mn", "2a", 0, 0, 0]], "relaxed_in": "r²SCAN", "starting_structure": "a calculated one from the Alexandria database", "slab": {"atoms": 72, "thickness_A": 11.3, "surface_cell": {"a": 2.94, "b": 28.15, "gamma": 90.0}}}, "values": {"mean_surface_energy_J_per_m2": null, "work_function_eV": null}, "ground_state": {"method": "r²SCAN", "program": "dft", "energy_above_hull_meV_per_atom": 14, "magnetic_order": "ferrimagnetic", "kind_of_order_is_decided_in_this_method": false}, "notes_on_the_results": {"notes": ["The slab, or the cell that it's set against, may not have kept the crystal's state of spins and orbitals. So its figures are unreliable, and none is given as a value.", "The remaining notes are on the crystal's structure and ground state.", "The magnetic order is undecided, since the lowest states are too close to rank with confidence."], "on_the_method": {"known_error": "None applies, since it gives no value."}}, "run_times": {"this_property": ["The learned potential PET-OMat, first guess at the structure, which DFT may not use (9 atoms): 9 s on 4 vCPUs (Intel Xeon).", "The learned potential PET-OMat, screening and relaxations of candidate slabs, 4 runs (at most 96 atoms): from 46 s (1 face) to 1.9 min (11 faces) on 16 vCPUs, summing to 4.9 min.", "r²SCAN relaxation in a fixed cell, 5 runs (spin-polarised, cell with vacuum): from 64 s (18 atoms, 78 k-points, 6 steps) to 27 min (72 atoms, 26 k-points, 10 steps) on 16 vCPUs, summing to 61 min.", "r²SCAN single point, 9 runs (spin-polarised): from 60 s (18 atoms, 171 k-points, cell with vacuum) to 17 min (72 atoms, 38 k-points, cell with vacuum) on 16 vCPUs, summing to 46 min.", "Together these used 30 vCPU-hours.", "These runs were for 5 cuts of its faces together."]}}